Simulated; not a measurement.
{"formula": "Ti2Cr3Mn", "space_group": "R-3m", "property": "magnetic ordering temperature, exchange couplings and magnons", "method": {"name": "r²SCAN linear response, with a classical Monte Carlo", "program": "The DFT code and UppASD 6.0.2"}, "notes": ["The spins are turned slightly, with all the electrons free to relax, and the energy is mapped on E = −Σ J e·e over pairs of unit vectors, so a positive J favours parallel spins.", "The response is on a k-mesh of 784 points, with 132 empty bands and a smearing of 0.1 eV.", "The Curie–Weiss temperature is much rougher than an ordering temperature, and can have the wrong sign where couplings compete.", "A coupling's neighbours are the number of such pairs that an atom of its first site has, on average.", "The remaining notes are on the crystal's structure and ground state.", "r²SCAN puts the magnetic metals Cr, Fe and Co too low in energy beside many of their compounds, so one that has been made can seem unstable, most of all where that element is among its competing phases.", "r²SCAN can give a metal moments that are too large, or that the real one lacks, and can choose the wrong order."], "caution": "Some of these results are doubtful; see the notes after them.", "structure": {"cell": {"a": 4.79, "c": 11.896}, "sites": [["Ti", "6c", 0, 0, 0.3748], ["Cr", "9d", 0.5, 0, 0.5], ["Mn", "3a", 0, 0, 0]], "relaxed_in": "r²SCAN", "starting_structure": "a calculated one from the Alexandria database"}, "values": {"neel_temperature_K": 203, "mean_field_temperature_K": 243, "curie_weiss_temperature_K": -173, "model_keeps_the_order": true, "magnon_bandwidth_meV": 95, "fastest_magnon_speed_km_per_s": 47, "slowest_magnon_speed_km_per_s": 35, "mean_spins_within_spheres_μB": {"Mn": 1.48}, "chief_couplings": [{"pair": "Mn–Mn", "distance_Å": 4.79, "neighbours": 6, "spins": "parallel", "J_meV": 1.11}, {"pair": "Mn–Mn", "distance_Å": 4.83, "neighbours": 6, "spins": "opposed", "J_meV": -6.56}, {"pair": "Mn–Mn", "distance_Å": 6.81, "neighbours": 6, "spins": "opposed", "J_meV": -2.97}, {"pair": "Mn–Mn", "distance_Å": 8.32, "neighbours": 12, "spins": "opposed", "J_meV": 0.31}, {"pair": "Mn–Mn", "distance_Å": 8.4, "neighbours": 6, "spins": "parallel", "J_meV": -0.69}, {"pair": "Mn–Mn", "distance_Å": 9.58, "neighbours": 6, "spins": "parallel", "J_meV": 0.53}, {"pair": "Mn–Mn", "distance_Å": 9.67, "neighbours": 6, "spins": "parallel", "J_meV": 1.3}]}, "ground_state": {"method": "r²SCAN", "program": "dft", "energy_above_hull_meV_per_atom": 86, "magnetic_order": "antiferromagnetic"}, "notes_on_the_results": {"notes": ["In this calculation it is a metal. The moment on Ti (0.17 μB) counts as induced, and not as a spin.", "All of one atom's couplings add up to: Mn +62.9 meV. In such a sum each counts as positive where it favours this order. The model fades them out between 7 and 14 Å, and each sum is of the faded ones, though the chief couplings are given whole. In the model, parallel spins lie 54 meV per spin above this order, with the structure held.", "In the model this order is stable against every small turn, so no spiral, canting or other order lies lower.", "The magnons are from linear spin-wave theory without anisotropy. The higher magnons would be broadened by the electrons' spin flips."]}, "run_times": {"this_property": ["r²SCAN single point (12 atoms, 108 k-points, spin-polarised, light settings): 14 s on 4 vCPUs (Intel Xeon).", "r²SCAN single point with exchange couplings (12 atoms, 784 k-points, spin-polarised): 66 min on 16 vCPUs (Intel Xeon).", "UppASD, classical Heisenberg Monte Carlo temperature scan with the model's ground state and spin waves (2 spins and 140 couplings per cell, supercells of some thousands of spins): 16 s on 16 vCPUs (Intel Xeon).", "Together these used 18 vCPU-hours."]}}